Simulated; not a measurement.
{"property": "capture of carriers at a defect's level", "host": "diamond", "formula": "C", "space_group": "Fd-3m", "defect": "Si on a site of C next to a vacancy of C", "symbol": "Si_C–v_C", "level": "(-1/-2)", "series": ["Capture at the levels of Si_C–v_C in diamond", "Capture at the (-1/-2) level of Si_C in diamond, alone and with a neighbouring defect", "Capture at the (-1/-2) level of v_C in diamond, alone and with a neighbouring defect"], "method": "Every value is calculated by DFT, and not measured, in our plane-wave PAW DFT code. Each is under its method's name: the screened hybrid HSE06; DD-r²SCAN, which is r²SCAN with a share of 1/ε∞ = 0.173 of unscreened exact exchange; the middle-range hybrid HISS; or plain r²SCAN, whose gap is too narrow. The cell has 216 sites, on r²SCAN's lattice, with a shifted 2×2×2 k-mesh and smooth cutoffs centred on 390 eV (HSE06, DD-r²SCAN, HISS and r²SCAN). Each charge's start came from a search of many sites, shapes and spins in r²SCAN and HSE06, on an earlier build. HSE06 relaxed those starts. To find two states that a downhill path joins, one charge's structure is then given the other charge and relaxed. Each method relaxed both states at those spins, and followed each along the line through the minima, with closed shells kept unpolarised. Lower electronic states were searched for at both minima's structures, and not at the other points. The points take a looser SCF tolerance than the default, which moved a test's energy by under 0.2 meV. Where the carrier leaves its orbital on the defect, the difference of the two curves is extended as a straight line. Levels have Kumagai and Oba's correction (Phys. Rev. B 89, 195205), and count from that method's own band edges. Cross-sections follow Alkauskas, Yan and Van de Walle (Phys. Rev. B 90, 075202), on each method's anharmonic curves. All take HSE06's electron–phonon coupling with the bands within 26 meV of the edge, uncorrected for the cell's charge, and a point charge's Sommerfeld factor at HSE06's harmonic mean mass. That analysis is by our own code. There is no spin–orbit coupling, dispersion term, vibrational entropy or narrowing of the gap by vibrations.", "lab_check": {"result": "This kind missed most of the marks that were set before it was compared with measurements. Only its levels passed. The figures are HSE06's, mostly for Si, Ge and GaN, and no gate oxide or silicon nitride was checked.", "levels": "Passed in HSE06 and DD-r²SCAN, and missed in the other two. 55 of 57 were found, and missed by 0.13 eV on average (10% of the gap), and by up to 0.67. DD-r²SCAN's missed by 0.13, HISS's by 0.18 and r²SCAN's by 0.28. Differences within a host missed by 0.14 eV, which is 90% of their mean size, though those over 0.2 eV had the right sign in 93% of pairs. The only three in oxides (Ga₂O₃ and ZnO) were all about 0.4 eV too shallow (34 to 71% of their depth). HSE06's gaps of GaN and AlN are 8% too narrow, and the other hybrids' 5 to 16% too wide. Oxides' gaps may be further off.", "relaxation_energies": "Missed. 20 were too large by 0.17 eV on average (53% of the measured mean), as an offset and not a factor, and the other hybrids' were larger still. In GaN about 0.07 eV of that comes from how the measured ones are defined. Changes within a host were good to 28%, and those over 0.1 eV had the right sign in 96% of pairs. Ten phonon energies were 37% too low, largely as they leave out the ions beyond the cell.", "light": "Missed. All 16 energies were too low, by 0.45 eV on average (17%; DD-r²SCAN's missed by 12% and HISS's by 11%) and by up to 1.3 in ZnO, though changes over 0.2 eV within a host all had the right sign. Ten widths in GaN were within 11% on average, but their order was unreliable.", "cross_sections": "Missed badly. 30 of 44 got a value. The 16 that release under three times their relaxation energy were off by a median factor of 10, and by up to 10⁵. The other 14 were off by a median factor of about 6,000, and by up to 10¹⁰ or more, nearly all too low, as were all 7 at attractive centres.", "barriers": "Missed. The cross-sections' own had a value for only 11, which missed by 0.02 eV on average, or as much as their size. Of the 16 classical barriers on the curves, 8 were under 0.1 eV, and the rest were 0.12 to 2.3 eV. So a high barrier or a small cross-section here doesn't show that the real capture is slow."}, "known_error": "A random sample, of 69 levels of 25 defects, was repeated in HSE06 in a cell about twice as large, at one k-point. In gaps over 2 eV the levels moved by 0.3% of the gap on average, the relaxation energies by 1.5% of their mean and the barriers by 5% of theirs. In narrower gaps those were 1.3%, 7% and 27%, the last mostly in a few cases. Cross-sections typically moved under twofold, but at worst by over 10⁵ (in Ge). By the later, fuller set of those repeats, about one in nine distances between the minima, and one in seven Huang–Rhys factors, moved by 10% or more. Searching 26 crossings in all coordinates changed their barriers by about 20% of their mean, and lowered 5 by over 0.1 eV. In a small cell, VASP's HSE06 repeated 172 sums of the two relaxation energies to 0.3% of their mean in the wider gaps, and to 0.5% in the narrower. In one more it ended in another electronic state, and was 55% higher. A barrier that rests on an extended curve is rough. Searching 61 defects again, with three times the random moves, found a lower state at 7 of their 183 stable charges (4%).", "definitions": "Q is the mass-weighted distance along the straight line from the higher charge's minimum (x = 0) to the lower's (x = 1). A charge's relaxation energy is its energy at the other's structure above its own minimum. Its phonon energy is from the cell's curvature along Q about that minimum, and its Huang–Rhys factor counts the phonons in its relaxation. A barrier on the curves is the least classical energy at which the two states meet, with the carrier at its band's edge. Tunnelling or a crossing off the line can make a real activation energy far lower, and a repulsive centre's field adds to it. Marcus's is (released − λ)²/4λ, for the mean relaxation energy λ, where the two are within twofold. A capture is inverted if it releases more than the final charge's relaxation energy. Light's energies are vertical ones, between the level and that band's edge. They're given where they lie in the gap and both charges keep the carrier on the defect, and don't show that it glows. A width is at half height, for a Gaussian. It takes one vibration along the line for all those in the cell, and so is narrower than they would give wherever soft and stiff ones both take part. A cross-section is for direct capture by many phonons alone, into one final structure, and is the coefficient over √(3kT/m), with the density-of-states mass. It leaves out capture through excited or hydrogen-like states, other vibrations, Auger capture and light, so a real one can be far larger. The carrier is taken to be in its band, though many oxides trap holes by themselves. A host's atom between the sites, with an empty site beside it, has sometimes just swung aside by about 1 Å, with its bonds whole. A small v is a vacancy.", "notes_with_values_in_HSE06_unless_they_name_another_method": ["Some of these results are doubtful; see the notes after them."], "band_gap_eV": {"HSE06": 5.29, "DD-r²SCAN": 5.59, "HISS": 6.02, "r²SCAN": 4.36}, "level_above_valence_band_eV": {"HSE06": 2.27, "DD-r²SCAN": 2.36, "HISS": 2.48, "r²SCAN": 1.91}, "distance_between_the_minima_u½Å": {"HSE06": 0.26, "DD-r²SCAN": 0.26, "HISS": 0.68, "r²SCAN": 0.2}, "longest_move_of_an_atom_Å": {"HSE06": 0.04, "DD-r²SCAN": 0.04, "HISS": 0.1, "r²SCAN": 0.02}, "states": [{"charge": -1, "net_spin_μB": 1, "structure_in_HSE06": "One Si lies about midway between a 4-fold site of C and a 4-fold site of C, both empty, with 6 C at 1.96 to 1.99 Å.", "relaxation_energy_eV": {"HSE06": 0.08, "DD-r²SCAN": 0.08, "HISS": 0.12, "r²SCAN": 0.04}, "phonon_energy_meV": {"HSE06": 98, "DD-r²SCAN": 99, "HISS": 53, "r²SCAN": 93}, "Huang_Rhys_factor": {"HSE06": 0.81, "DD-r²SCAN": 0.84, "HISS": 2.2, "r²SCAN": 0.43}}, {"charge": -2, "net_spin_μB": 0, "structure_in_HSE06": "One Si lies about midway between a 4-fold site of C and a 4-fold site of C, both empty, with 6 C at 1.96 Å.", "relaxation_energy_eV": {"HSE06": 0.08, "DD-r²SCAN": 0.09, "HISS": 0.34, "r²SCAN": 0.05}, "phonon_energy_meV": {"HSE06": 101, "DD-r²SCAN": 102, "HISS": 84, "r²SCAN": 104}, "Huang_Rhys_factor": {"HSE06": 0.81, "DD-r²SCAN": 0.84, "HISS": 4.0, "r²SCAN": 0.5}}], "electron_capture": {"reaction": "Si_C–v_C(-1) + e⁻ → Si_C–v_C(-2)", "centre": "repulsive", "energy_released_eV": {"HSE06": 3.02, "DD-r²SCAN": 3.22, "HISS": 3.54, "r²SCAN": 2.45}, "barrier_rests_on_an_extended_curve_in": "r²SCAN", "barrier_on_the_curves_eV": {"HSE06": "over 2.5", "DD-r²SCAN": "over 2.5", "HISS": "over 2.5", "r²SCAN": "over 2.5"}, "Marcus's_barrier_eV": {"HSE06": "over 2.5", "DD-r²SCAN": "over 2.5", "r²SCAN": "over 2.5"}, "emitted_light_eV": {"HSE06": 2.94, "DD-r²SCAN": 3.14, "HISS": 3.2, "r²SCAN": 2.4}, "its_width_at_0_K_eV": {"HSE06": 0.22, "DD-r²SCAN": 0.22, "HISS": 0.44, "r²SCAN": 0.18}, "absorbed_light_that_frees_the_carrier_eV": {"HSE06": 3.1, "DD-r²SCAN": 3.31, "HISS": 3.66, "r²SCAN": 2.49}, "doubts_on_the_cross_section": "In HSE06 the capture releases over three times its relaxation energy, where one vibration gives far too little, and other routes usually take over. The coupling is that of one of several orbitals of nearly the same energy, so the carrier's own may differ.", "direct_multiphonon_cross_section_at_300_K_cm²": {"HSE06": "under 1e-24", "DD-r²SCAN": "under 1e-24", "HISS": "under 1e-24", "r²SCAN": "under 1e-24"}, "in_HSE06": {"coupling_eV_per_u½Å": 0.033, "coupling_taken_at": "Si_C–v_C(-2)", "Sommerfeld_factor_at_300_K": 0.00065}}, "hole_capture": {"reaction": "Si_C–v_C(-2) + h⁺ → Si_C–v_C(-1)", "centre": "attractive", "energy_released_eV": {"HSE06": 2.27, "DD-r²SCAN": 2.36, "HISS": 2.48, "r²SCAN": 1.91}, "barrier_rests_on_an_extended_curve_in": "HSE06 and DD-r²SCAN", "barrier_on_the_curves_eV": {"HSE06": "over 2.5", "DD-r²SCAN": "over 2.5", "HISS": "not found, as the level stops moving", "r²SCAN": "not found, as the level stops moving"}, "Marcus's_barrier_eV": {"HSE06": "over 2.5", "DD-r²SCAN": "over 2.5", "r²SCAN": "over 2.5"}, "emitted_light_eV": {"HSE06": 2.19, "DD-r²SCAN": 2.28, "HISS": 2.36, "r²SCAN": 1.87}, "its_width_at_0_K_eV": {"HSE06": 0.21, "DD-r²SCAN": 0.21, "HISS": 0.12, "r²SCAN": 0.12}, "absorbed_light_that_frees_the_carrier_eV": {"HSE06": 2.35, "DD-r²SCAN": 2.45, "HISS": 2.82, "r²SCAN": 1.96}, "doubts_on_the_cross_section": "In HSE06 the capture releases over three times its relaxation energy, where one vibration gives far too little, and other routes usually take over. An attractive centre often captures much faster through its hydrogen-like states.", "direct_multiphonon_cross_section_at_300_K_cm²": {"HSE06": "under 1e-24", "DD-r²SCAN": "under 1e-24"}, "in_HSE06": {"coupling_eV_per_u½Å": 0.07, "coupling_taken_at": "Si_C–v_C(-1)", "Sommerfeld_factor_at_300_K": 32.0}}, "agreement_between_methods": {"the_level_lies": {"in the gap's lower half": "HSE06, DD-r²SCAN, HISS and r²SCAN"}, "the_lower_barrier_on_the_curves_is": {"neither, within 0.05 eV or both too high": "HSE06 and DD-r²SCAN"}, "the_electron's_capture_is": {"inverted": "HSE06, DD-r²SCAN, HISS and r²SCAN"}, "the_hole's_capture_is": {"inverted": "HSE06, DD-r²SCAN, HISS and r²SCAN"}, "range_of_λ_among_the_hybrids_as_percent_of_its_mean": 113}, "atoms_in_HSE06": {"orbital_that_takes_the_carrier": "By Löwdin's projections at x = 0.5 and one k-point, which can make like atoms differ, it has 24% on C6 (mostly p), 24% on C5 (mostly p), 6% on C4 (mostly p), 6% on C3 (mostly p), 5% on C2 (mostly p) and 5% on C1 (mostly p), and 5% on the half of the atoms that is furthest from the defect.", "bonds_and_near_distances_that_change_most_Å_from_-1_to_-2": ["C6–Si1 1.994 → 1.960", "C5–Si1 1.994 → 1.960", "C10–C6 1.539 → 1.552", "C9–C5 1.539 → 1.552", "C8–C12 1.530 → 1.520", "C11–C7 1.530 → 1.520"], "columns": "atom | place at x = 0, in Å from the defect's middle | move to x = 1, in Å | moments at x = 0 and 1, in μB", "nearest_atoms": ["Si1 | 0.00 0.00 0.00 | 0.00 0.00 0.00 | 0.07 0.00", "C1 | 1.34 1.32 -0.55 | -0.01 0.01 0.00 | 0.04 0.00", "C2 | -1.34 -1.32 0.55 | 0.01 -0.01 0.00 | 0.04 0.00", "C3 | -0.55 1.32 1.34 | 0.00 0.01 -0.01 | 0.04 0.00", "C4 | 0.55 -1.32 -1.34 | 0.00 -0.01 0.01 | 0.04 0.00", "C5 | 1.35 -0.56 1.35 | -0.02 0.00 -0.03 | 0.19 0.00", "C6 | -1.35 0.56 -1.35 | 0.03 0.00 0.03 | 0.19 0.00", "C7 | 2.25 -1.37 0.45 | 0.00 -0.01 0.01 | 0.02 0.00", "C8 | -2.25 1.37 -0.45 | 0.00 0.01 -0.01 | 0.02 0.00", "C9 | 2.19 0.42 2.19 | -0.01 -0.01 -0.01 | 0.01 0.00", "C10 | -2.19 -0.42 -2.19 | 0.01 0.01 0.01 | 0.01 0.00", "C11 | 3.13 -2.25 1.34 | 0.00 0.00 0.00 | 0.02 0.00", "C12 | -3.14 2.25 -1.34 | 0.00 0.00 0.00 | 0.02 0.00"]}, "curves_in_HSE06": {"columns": "x | Q in u½Å | the cell's energy in eV above its own minimum, of Si_C–v_C(-1) | of Si_C–v_C(-2). Brackets mark a point that the curve leaves out, as one charge's electrons are changing their state there or before it, and a dash one that wasn't obtained.", "points": ["-5.94 | -1.55 | 2.591 | 3.640", "-4.31 | -1.12 | 1.393 | 2.184", "-2.79 | -0.73 | 0.594 | 1.137", "-1.33 | -0.35 | 0.137 | 0.439", "0.00 | 0.00 | 0.000 | 0.082", "0.25 | 0.07 | 0.005 | 0.046", "0.50 | 0.13 | 0.020 | 0.021", "0.75 | 0.20 | 0.045 | 0.005", "1.00 | 0.26 | 0.080 | 0.000", "2.30 | 0.60 | (0.218) | 0.143", "3.65 | 0.95 | – | 0.607", "4.99 | 1.30 | – | 1.408", "6.38 | 1.66 | – | 2.609"]}, "host_crystal": {"primitive_cell_Å": ["0.0000 1.7799 -1.7799", "-1.7799 -1.7799 0.0000", "0.0000 1.7799 1.7799"], "supercell_matrix": [[-3, 0, 3], [-3, 0, -3], [-3, -6, -3]], "nearest_image_Å": 10.7, "means_over_directions_in_r²SCAN": {"optical_permittivity": 5.78, "static_permittivity": 5.78}, "masses_of_one_band_and_valley_in_HSE06": {"electron": {"density_of_states": 0.48, "harmonic_mean": 0.37}, "hole": {"density_of_states": 0.61, "harmonic_mean": 0.33}}}, "notes_on_the_results": {"notes_with_values_in_HSE06_unless_they_name_another_method": ["In HISS and r²SCAN the level stops moving along the line before it reaches the valence band. An excited state, which an extended curve may follow, or other motions could still take it there, so this doesn't show that holes are captured slowly."]}, "run_times": ["HSE06 relaxation and search for lower electronic states in our DFT code, 3 runs (215 atoms): 23 to 70 s each on one H100.", "HSE06 in our DFT code: both charges' relaxations, the points of both curves, and the searches for lower electronic states (215 atoms): 185 s on one H100.", "HSE06 relaxation of the perfect supercell, and band edges in the primitive cell, in our DFT code (216 atoms): 9 s on one H200.", "HSE06 electron–phonon couplings with the band edges in our DFT code (215 atoms): 106 s on one H100.", "DD-r²SCAN in our DFT code: both charges' relaxations, the points of both curves, and the searches for lower electronic states (215 atoms): 245 s on one H100.", "DD-r²SCAN relaxation of the perfect supercell, and band edges in the primitive cell, in our DFT code (216 atoms): 15 s on one H200.", "HISS in our DFT code: both charges' relaxations, the points of both curves, and the searches for lower electronic states (215 atoms): 244 s on one H100.", "HISS relaxation of the perfect supercell, and band edges in the primitive cell, in our DFT code (216 atoms): 27 s on one H200.", "r²SCAN in our DFT code: both charges' relaxations, the points of both curves, and the searches for lower electronic states (215 atoms): 973 s on 32 vCPUs (AMD EPYC 9755).", "r²SCAN relaxation of the perfect supercell, and band edges in the primitive cell, in our DFT code (216 atoms): 27 s on 32 vCPUs (Intel Xeon)."]}